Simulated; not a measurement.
{"series": "Core levels of the products of the adsorption of the compounds MMe3 on Mo(110), with half a layer of O in threefold hollows (2×1)", "what_changes": "the central atom M", "about": "These values are gathered from the members' own records, and the series may have further members that aren't given here. A pair of members is compared in the methods that have both. The methods disagree on it if two put it in opposite orders, each by more than any stated margin, and it's otherwise too close to tell if one is within that margin. Signs are counted likewise. A percentage is null where the mean size is within the margin. Agreement between methods doesn't show that they're right.", "quantities": [{"quantity": "shift of the named atom's line from the free molecule's, in eV", "methods_and_checks": ["Plane-wave PAW DFT in VASP 6.6.1, as the difference of total energies with and without a core hole, corrected on a surface for the hole's periodic images. Each functional takes the same structure, which r²SCAN+rVV10 in our DFT code relaxed, mostly from a learned potential's proposal. Each element's binding energies are tied to one measured line, so the functionals' agreement on their size shows little, and it's their changes between members that test them. The runs have a frozen core, and on our test molecules r²SCAN's 2p shifts of Al, Si, P and S were on average 6 to 7% larger than all-electron PySCF's, by up to 0.6 eV, and some metals' were off by as large a share or more. A small shift whose initial- and final-state parts nearly cancel can be off by a larger one. A member with unlike atoms of an element gives the sort that its note names. Unless the quantity names an element, that atom can be of another element from one member to the next, as the one that binds comes first. Outside metals each face has its own zero, its vacuum level, so a change of binding energy between faces includes that of their potentials, and spectra wouldn't show it as it stands. Members can differ in their site and coverage, and their own records have the known errors."], "members": [{"member": "AlMe3", "note": "2p3/2 of Al in C2H6Al, bonded to 2 C, and to 2 O of the surface; counted from free AlMe3's Al bonded to 3 C; its sort is unchecked against measurements", "r²SCAN": -1.06, "RPBE": -1.17, "PBEsol": -1.08}, {"member": "GaMe3", "note": "2p3/2 of Ga in C2H6Ga, bonded to 2 C, and to 2 O of the surface; counted from free GaMe3's Ga bonded to 3 C; its sort is unchecked against measurements", "r²SCAN": -0.62, "RPBE": -0.73, "PBEsol": -0.62}, {"member": "InMe3", "note": "3d5/2 of In in CH3In, bonded to C, and to 3 Mo of the surface; counted from free InMe3's In bonded to 3 C; its sort is unchecked against measurements", "r²SCAN": -0.81, "RPBE": -0.95, "PBEsol": -0.84}], "agreement": {"margin": 0.1, "all methods": {"on_each_member's_sign": {"agree": 3, "disagree": 0}, "on_each_pair's_order": {"agree": 3, "disagree": 0}}, "RPBE against r²SCAN": {"on_each_member's_sign": {"agree": 3, "disagree": 0}, "on_each_pair's_order": {"agree": 3, "disagree": 0}, "mean_difference": -0.12, "mean_absolute_difference_as_percent_of_the_mean_size": 14.5, "mean_absolute_difference_in_changes_between_members_as_percent_of_their_mean_size": 6.8}, "PBEsol against r²SCAN": {"on_each_member's_sign": {"agree": 3, "disagree": 0}, "on_each_pair's_order": {"agree": 3, "disagree": 0}, "mean_difference": -0.0167, "mean_absolute_difference_as_percent_of_the_mean_size": 2.0, "mean_absolute_difference_in_changes_between_members_as_percent_of_their_mean_size": 6.8}}}, {"quantity": "C 1s binding energy from the Fermi level, in eV", "methods_and_checks": ["Plane-wave PAW DFT in VASP 6.6.1, as the difference of total energies with and without a core hole, corrected on a surface for the hole's periodic images. Each functional takes the same structure, which r²SCAN+rVV10 in our DFT code relaxed, mostly from a learned potential's proposal. Each element's binding energies are tied to one measured line, so the functionals' agreement on their size shows little, and it's their changes between members that test them. The runs have a frozen core, and on our test molecules r²SCAN's 2p shifts of Al, Si, P and S were on average 6 to 7% larger than all-electron PySCF's, by up to 0.6 eV, and some metals' were off by as large a share or more. A small shift whose initial- and final-state parts nearly cancel can be off by a larger one. A member with unlike atoms of an element gives the sort that its note names. Unless the quantity names an element, that atom can be of another element from one member to the next, as the one that binds comes first. Outside metals each face has its own zero, its vacuum level, so a change of binding energy between faces includes that of their potentials, and spectra wouldn't show it as it stands. Members can differ in their site and coverage, and their own records have the known errors."], "members": [{"member": "AlMe3", "note": "1s of C in CH3, bonded to 3 H, and to 3 Mo of the surface; its sort is unchecked against measurements", "r²SCAN": 283.71, "RPBE": 283.8, "PBEsol": 283.86}, {"member": "GaMe3", "note": "1s of C in CH3, bonded to 3 H, and to 3 Mo of the surface; its sort is unchecked against measurements", "r²SCAN": 283.76, "RPBE": 283.85, "PBEsol": 283.91}, {"member": "InMe3", "note": "1s of C in CH3, bonded to 3 H, and to 3 Mo of the surface; its sort is unchecked against measurements", "r²SCAN": 283.96, "RPBE": 284.03, "PBEsol": 284.09}], "agreement": {"margin": 0.1, "all methods": {"on_each_member's_sign": {"agree": 3, "disagree": 0}, "on_each_pair's_order": {"agree": 2, "disagree": 0, "too_close_to_tell": 1}}, "RPBE against r²SCAN": {"on_each_member's_sign": {"agree": 3, "disagree": 0}, "on_each_pair's_order": {"agree": 2, "disagree": 0, "too_close_to_tell": 1}, "mean_difference": 0.0833, "mean_absolute_difference_as_percent_of_the_mean_size": 0.0, "mean_absolute_difference_in_changes_between_members_as_percent_of_their_mean_size": 8.0}, "PBEsol against r²SCAN": {"on_each_member's_sign": {"agree": 3, "disagree": 0}, "on_each_pair's_order": {"agree": 2, "disagree": 0, "too_close_to_tell": 1}, "mean_difference": 0.143, "mean_absolute_difference_as_percent_of_the_mean_size": 0.1, "mean_absolute_difference_in_changes_between_members_as_percent_of_their_mean_size": 8.0}}}, {"quantity": "shift from the substrate's own line, of a surface atom that the species has changed, in eV", "methods_and_checks": ["Plane-wave PAW DFT in VASP 6.6.1, as the difference of total energies with and without a core hole, corrected on a surface for the hole's periodic images. Each functional takes the same structure, which r²SCAN+rVV10 in our DFT code relaxed, mostly from a learned potential's proposal. Each element's binding energies are tied to one measured line, so the functionals' agreement on their size shows little, and it's their changes between members that test them. The runs have a frozen core, and on our test molecules r²SCAN's 2p shifts of Al, Si, P and S were on average 6 to 7% larger than all-electron PySCF's, by up to 0.6 eV, and some metals' were off by as large a share or more. A small shift whose initial- and final-state parts nearly cancel can be off by a larger one. A member with unlike atoms of an element gives the sort that its note names. Unless the quantity names an element, that atom can be of another element from one member to the next, as the one that binds comes first. Outside metals each face has its own zero, its vacuum level, so a change of binding energy between faces includes that of their potentials, and spectra wouldn't show it as it stands. Members can differ in their site and coverage, and their own records have the known errors."], "members": [{"member": "AlMe3", "note": "3d5/2 of surface Mo bonded to O and 10 Mo, and to C of the species; its sort is unchecked against measurements", "r²SCAN": 0.26, "RPBE": 0.22, "PBEsol": 0.21}, {"member": "GaMe3", "note": "3d5/2 of surface Mo bonded to O and 10 Mo, and to C of the species; its sort is unchecked against measurements", "r²SCAN": 0.26, "RPBE": 0.22, "PBEsol": 0.21}, {"member": "InMe3", "note": "3d5/2 of surface Mo bonded to O and 10 Mo, and to C of the species; its sort is unchecked against measurements", "r²SCAN": 0.26, "RPBE": 0.21, "PBEsol": 0.2}], "agreement": {"margin": 0.1, "all methods": {"on_each_member's_sign": {"agree": 3, "disagree": 0}, "on_each_pair's_order": {"agree": 0, "disagree": 0, "too_close_to_tell": 3}}, "RPBE against r²SCAN": {"on_each_member's_sign": {"agree": 3, "disagree": 0}, "on_each_pair's_order": {"agree": 0, "disagree": 0, "too_close_to_tell": 3}, "mean_difference": -0.0433, "mean_absolute_difference_as_percent_of_the_mean_size": 16.7, "mean_absolute_difference_in_changes_between_members_as_percent_of_their_mean_size": null}, "PBEsol against r²SCAN": {"on_each_member's_sign": {"agree": 3, "disagree": 0}, "on_each_pair's_order": {"agree": 0, "disagree": 0, "too_close_to_tell": 3}, "mean_difference": -0.0533, "mean_absolute_difference_as_percent_of_the_mean_size": 20.5, "mean_absolute_difference_in_changes_between_members_as_percent_of_their_mean_size": null}}}]}